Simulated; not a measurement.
{"formula": "CdZnO2", "space_group": "Pna2_1", "property": "quasiparticle band gap", "method": {"name": "G₀W₀ from r²SCAN with the DFT code's correction for the incomplete basis and the self-energy's off-diagonal terms, without phonons or spin–orbit coupling, but for the values that name the coupling", "program": "The DFT code, with the basis correction and the off-diagonal terms from", "known_error": "In our tests on 8 compounds of Zn, G₀W₀ from r²SCAN with the basis correction and the self-energy's diagonal alone missed 4 measured band gaps by 0.3 eV on average (by 11% in the median) and by 0.6 at worst, and was too wide in 3 and too narrow in 1. It lay from 0.13 eV below to 1.20 eV above the 4 measured optical gaps, which excitons can lower, and differed from them by 18% in the median. Spin–orbit coupling was included in those tests. This record also has the off-diagonal terms, which usually narrow the gaps of Zn's oxides. With them and with spin–orbit coupling, in 3 compounds of Zn, G₀W₀ from r²SCAN missed 3 measured band gaps by 0.2 eV on average (by 9% in the median) and by 0.3 at worst, and was too wide in 2 and too narrow in 1."}, "notes": ["For the gap with spin–orbit coupling, each band edge is moved as the coupling moves it in r²SCAN.", "Excitons absorb light below this gap: by some tens of meV in a covalent semiconductor, by up to several tenths of an eV in an oxide, and by 1 to 4 eV where molecular ions or separate groups, such as NO₂⁻ or VO₄³⁻, hold them."], "caution": "The crystal's structure or ground state is in some doubt; see the notes after the results.", "structure": {"cell": {"a": 5.896, "b": 6.891, "c": 5.452}, "sites": [["Cd", "4a", 0.0898, 0.1229, 0], ["Zn", "4a", 0.0765, 0.6266, 0.0028], ["O", "4a", 0.0614, 0.6076, 0.3634], ["O", "4a", 0.1004, 0.1423, 0.4069]], "relaxed_in": "r²SCAN", "starting_structure": "a calculated one from the Alexandria database"}, "values": {"band_gap_eV": 1.77, "gap_type": "direct", "valence_top_at": "Γ", "conduction_bottom_at": "Γ", "least_direct_gap_eV": 1.77, "numerical_error_eV": 0.26, "quasiparticle_weight_at_valence_top": 0.7, "quasiparticle_weight_at_conduction_bottom": 0.78, "gap_between_the_same_states_in_r²SCAN_eV": 0.49, "gap_between_the_same_states_with_bare_exchange_eV": 9.0, "band_gap_with_spin_orbit_eV": 1.75, "least_direct_gap_with_spin_orbit_eV": 1.75}, "ground_state": {"method": "r²SCAN", "program": "dft", "energy_above_hull_meV_per_atom": 41, "band_gap_eV": 0.48, "magnetic_order": "none"}, "notes_on_the_results": {"notes": ["On 256 k-points, with the screening and the empty bands cut off at 100 eV, G₀W₀'s gap is an unconverged 1.16 eV between the two states that form the edges with the basis correction, but before the bands mix. Extrapolating the mesh, from 128 and 256 points, changes that by +0.06 eV. The DFT code's own correction for the incomplete basis, taken from two further runs on 128 k-points, one without it and one with it and with the program's own choice of bands and screening cutoff, changes it by +0.64 eV. The self-energy's off-diagonal terms, which let the bands mix, are from one more run on that mesh, and change the gap by −0.09 eV. The numerical error is about ±0.26 eV, mostly from the basis. The basis's share of that error isn't measured for this crystal, but is taken as 40% of the correction, and at least 0.25 eV. That of the mixing isn't estimated, and is left out.", "G₀W₀ more than doubles r²SCAN's gap, so it depends more than usual on that start. In our tests on 14 such crystals (with an extrapolated basis), a start from HSE06 gave 0.1 to 1.3 eV more, with a median of 0.45.", "Where r²SCAN mixes Zn's filled 3d levels into the valence top, the off-diagonal terms can undo part of that and raise the top, though no second code has checked by how much.", "The weights Z, the gaps between the same states and any remark on the bands' order are for the states before they mix.", "The compact d levels of Cd and Zn converge very slowly with the basis in GW, so where they form a band edge, the gap rests on the DFT code's correction for that basis, and may be off by a few tenths of an eV. Its accuracy isn't established for Cd and Zn, where the error may be larger.", "Spin–orbit coupling changes r²SCAN's gap by under 0.02 eV.", "The quasiparticle equation is linearised, but for the off-diagonal terms' effect, which is the difference between its roots with and without them. The weights Z are from the runs without the basis correction.", "The DFT code gives the quasiparticle levels and their correction for the basis, and our own scripts extrapolate them in k-points and interpolate them onto a denser mesh of k-points.", "The remaining notes are on the crystal's structure and ground state.", "Learned potentials relaxed some other structures of this formula and put them higher, and DFT didn't calculate them, so one may still be lower."]}, "run_times": {"this_property": ["G₀W₀@r²SCAN quasiparticle energies with their ground state, 2 runs (16 atoms, 591 bands, 100 eV screening cutoff): 45 s (32 k-points) and 93 s (64 k-points) on 16 vCPUs (AMD EPYC).", "G₀W₀@r²SCAN quasiparticle energies with their ground state, 2 runs (16 atoms, 591 bands, 100 eV screening cutoff): 2.2 min (128 k-points) and 8.1 min (256 k-points) on 60 vCPUs (Intel Xeon).", "r²SCAN single point with band energies, 3 runs (16 atoms, 96 k-points): from 18 s (bands at 13 k-points) to 24 s (bands at 32 k-points) on 4 vCPUs (AMD EPYC), summing to 63 s.", "G₀W₀@r²SCAN quasiparticle energies without the basis correction, with their ground state (16 atoms, 128 k-points, 591 bands, 100 eV screening cutoff): 36 min on 4 vCPUs (Intel Xeon).", "G₀W₀@r²SCAN quasiparticle energies with the basis correction, with their ground state (16 atoms, 128 k-points, 395 bands, 100 eV screening cutoff): 39 min on 4 vCPUs (Intel Xeon).", "G₀W₀@r²SCAN quasiparticle energies with the basis correction and off-diagonal terms, with their ground state (16 atoms, 128 k-points, 395 bands, 100 eV screening cutoff): 19 min on 4 vCPUs (Intel Xeon).", "r²SCAN+SOC single point with band energies (16 atoms, 72 k-points, with a search for the band edges over many further k-points): 20 s on 16 vCPUs (AMD EPYC).", "Together these used 17 vCPU-hours."]}}